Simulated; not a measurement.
{"formula": "La2ZrRh4Sb3", "space_group": "P-4m2", "property": "relaxed structure and formation energy", "method": {"name": "r²SCAN", "program": "dft", "known_error": "On compounds other than oxides and halides in our tests, it missed measured formation enthalpies by 0.06 eV per atom and volumes by 1.6% on average. Its competing phases and elements may have used any of our builds. Put on one zero, their energies agreed within 0.13 meV per atom in nine of ten, but about one magnetic run in fifty ended in another state."}, "notes": ["A learned potential took the relaxation's first steps, and DFT finished it. No distortion of lower symmetry was looked for, except any that an order of spins or orbitals brings, so the crystal may be unstable against one.", "The values with spin–orbit coupling rest on a further run, with no atom moved and the spins started along c. All the others leave it out.", "The hull is built from a list of measured and predicted phases of these elements, in the same method. Most of those were relaxed by a learned potential and then loosely by DFT, which in a few left the potential's cell as it was.", "In our tests the cohesive energies of 22 transition metals missed by 0.4 eV per atom on average, and a compound carries its elements' errors in proportion.", "The states at the Fermi level are averaged over about 0.1 eV.", "A label such as Rh1 counts that element's sites, in the structure's order.", "Our list of phases has no other structure of this formula, so none was compared."], "caution": "Some of these results are doubtful; see the notes after them.", "values": {"formation_energy_eV_per_atom": -0.983, "energy_above_hull_meV_per_atom": 81, "cohesive_energy_eV_per_atom": 5.28, "band_gap_eV": 0.0, "states_at_fermi_level_per_eV_per_atom": 0.73, "unenhanced_sommerfeld_coefficient_mJ_per_K2_per_mol_of_atoms": 1.72, "density_g_per_cm3": 8.77, "volume_Å3_per_atom": 21.7, "magnetic_order": "antiferromagnetic", "kind_of_order_is_decided_in_this_method": false, "net_moment_μB_per_formula_unit": 0.0, "formation_energy_with_spin_orbit_eV_per_atom": -0.979, "band_gap_with_spin_orbit_eV": 0.0, "states_at_fermi_level_with_spin_orbit_per_eV_per_atom": 0.74, "dimensions_of_bonding": 3, "is_polar": false, "nearest_neighbours_Å": {"Rh–Sb": 2.6, "Zr–Rh": 2.67, "La–Sb": 3.34}, "neighbours": {"La": "6 Sb (4 at 3.34 and 2 at 3.65 Å), 8 Rh (4 at 3.42 and 4 at 3.45 Å) and 2 Zr at 3.65 Å [1 more Sb at 4.11 Å]", "Zr": "4 Rh at 2.67 Å, 4 Sb at 3.12 Å and 4 La at 3.65 Å [distorted cuboctahedron]", "Rh1 and Rh2": "4 Sb at 2.65 Å, 4 Rh at 3.12 Å and 4 La at 3.45 Å", "Rh3": "3 Sb (1 at 2.60 and 2 at 2.67 Å), 2 Zr at 2.67 Å and 4 La at 3.42 Å", "Sb1": "4 Rh at 2.67 Å, 4 Zr at 3.12 Å and 4 La at 3.65 Å [distorted cuboctahedron]", "Sb2": "5 Rh (1 at 2.60 and 4 at 2.65 Å) and 4 La at 3.34 Å"}, "lowest_mixture_of_other_formulas": [{"formula": "Zr2Rh5Sb", "space_group": "Pbam", "share_of_atoms": 0.4, "formation_energy_eV_per_atom": -0.889, "structure_is_by_analogy": true}, {"formula": "LaRh2Sb2", "space_group": "P4/nmm", "share_of_atoms": 0.25, "formation_energy_eV_per_atom": -0.944, "structure_is_by_analogy": true}, {"formula": "LaSb", "space_group": "Fm-3m", "share_of_atoms": 0.2, "formation_energy_eV_per_atom": -1.534, "structure_is_from": "the Materials Project"}, {"formula": "LaRhSb", "space_group": "Pnma", "share_of_atoms": 0.15, "formation_energy_eV_per_atom": -1.1, "structure_is_from": "the Materials Project"}], "energy_above_that_mixture_meV_per_atom": 81}, "structure": {"cell": {"a": 4.418, "c": 11.117}, "sites": [["La", "2g", 0, 0.5, 0.2613], ["Zr", "1a", 0, 0, 0], ["Rh", "1c", 0.5, 0.5, 0.5], ["Rh", "1d", 0, 0, 0.5], ["Rh", "2g", 0, 0.5, 0.8648], ["Sb", "1b", 0.5, 0.5, 0], ["Sb", "2g", 0, 0.5, 0.6313]], "relaxed_in": "r²SCAN", "before_relaxation": {"source": "a calculated one from the Alexandria database", "space_group": "P-4m2", "cell": {"a": 4.416, "c": 11.26}, "sites": [["La", "2g", 0, 0.5, 0.2614], ["Zr", "1a", 0, 0, 0], ["Rh", "1c", 0.5, 0.5, 0.5], ["Rh", "1d", 0, 0, 0.5], ["Rh", "2g", 0, 0.5, 0.8635], ["Sb", "1b", 0.5, 0.5, 0], ["Sb", "2g", 0, 0.5, 0.6324]]}}, "notes_on_the_results": {"notes": ["The formation energy is relative to double hcp La, ω-Zr (lower in r²SCAN than its usual form), fcc Rh and rhombohedral Sb.", "The magnetic order is undecided, since the lowest states are too close to rank with confidence. DFT often gives a metal weak moments that the real one lacks, so this one's may not be real."]}, "run_times": {"relaxation_and_ground_state": ["The learned potential PET-MAD, first guess at the structure, which DFT may not use (10 atoms): 17 s on 4 vCPUs (AMD EPYC).", "r²SCAN single point, 8 runs: from 19 s (10 atoms, 144 k-points, light settings) to 3.1 min (20 atoms, 72 k-points, spin-polarised, light settings) on 4 vCPUs (Intel Xeon), summing to 10 min.", "r²SCAN single point, 8 runs (spin-polarised): from 35 s (20 atoms, 72 k-points, light settings) to 89 s (20 atoms, 256 k-points) on 16 vCPUs, summing to 7.8 min.", "r²SCAN relaxation, 2 runs (10 atoms, 196 k-points, 5 steps): 21 s and 29 s (spin-polarised) on 16 vCPUs (Intel Xeon).", "r²SCAN single point with band energies (20 atoms, 256 k-points, bands at 75 k-points, spin-polarised): 1.7 min on 16 vCPUs (AMD EPYC).", "r²SCAN single point with density of states (20 atoms, 50 k-points, 400-point k-mesh for the density of states, spin-polarised): 91 s on 16 vCPUs (Intel Xeon).", "r²SCAN+SOC single point with density of states (20 atoms, 50 k-points, 400-point k-mesh for the density of states): 2.0 min on 16 vCPUs (AMD EPYC).", "Together these used 4.4 vCPU-hours."]}}